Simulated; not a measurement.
{"formula": "CaYCuTeS2", "space_group": "Cmcm", "property": "Bader charges", "method": {"name": "r²SCAN, with Bader's analysis of the density", "program": "our DFT code", "known_error": "In our tests on over 100 crystals, our DFT code's and VASP's mean charges of an element differed by 0.01 e in the median, and by about 0.3 e at most, in perchlorates, where our DFT code's match a calculation with all the electrons."}, "notes": ["A Bader charge is not an oxidation state: in a salt it's usually smaller, and in an alloy it also counts how the atoms share the space.", "Our own script averages the atoms' charges, and gives any maximum of the density on a bond between two like atoms of a non-metal or metalloid to those atoms.", "The values leave out spin–orbit coupling.", "The remaining notes are on the crystal's structure and ground state.", "r²SCAN puts Cu's and Ag's filled d levels too high, so such a compound's gap is typically 0.6 to 1.1 eV too narrow, and can close."], "values": {"mean_charges_e": {"Ca": 1.53, "Y": 1.96, "Cu": 0.23, "Te": -1.09, "S": -1.32}, "mean_basin_volumes_Å3": {"Ca": 14.6, "Y": 14.9, "Cu": 14.2, "Te": 40.1, "S": 31.6}}, "structure": {"cell": {"a": 3.942, "b": 13.579, "c": 10.979}, "sites": [["Ca", "4c", 0, 0.2062, 0.25], ["Y", "4a", 0, 0, 0], ["Cu", "4c", 0, 0.5173, 0.25], ["Te", "4c", 0, 0.8916, 0.25], ["S", "8f", 0, 0.3774, 0.5851]], "relaxed_in": "r²SCAN", "starting_structure": "a calculated one from the Open Quantum Materials Database"}, "ground_state": {"method": "r²SCAN", "program": "our DFT code", "energy_above_hull_meV_per_atom": 65, "magnetic_order": "none"}, "run_times": {"this_property": ["Our DFT code, r²SCAN single point with Bader charges (12 atoms, 144 k-points): 30 s on 4 vCPUs (AMD EPYC)."]}}